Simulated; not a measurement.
{"formula": "VPd9Ga2", "space_group": "P4/mmm", "property": "magnetic ground state among collinear orders", "method": {"name": "r²SCAN", "program": "dft", "known_error": "On metals of V to Ni other than oxides and halides in our tests, it told rightly whether a magnet has a net moment or is an antiferromagnet in 82 of 96, made strong magnets' net moments 14% too large on average, and gave moments to 13 of 22 that have no magnetic order. Its competing phases and elements may have used any of our builds. Put on one zero, their energies agreed within 0.13 meV per atom in nine of ten, but about one magnetic run in fifty ended in another state."}, "notes": ["The moments are spins alone, and a site's is that within a sphere whose radius is about 0.4 of its atom's shortest bond.", "Plain r²SCAN's moments in the antiferromagnetic metals that we tested were about right where the measured ones are large, but 1 to 2 μB too high where those are about 2 μB or less. Plain r²SCAN also gives moments, small or large, to many metals that have no magnetic order."], "caution": "Some of these results are doubtful; see the notes after them.", "values": {"magnetic_order": "antiferromagnetic", "kind_of_order_is_decided_in_this_method": true, "net_moment_μB_per_formula_unit": 0.0, "site_moments_μB": {"V": [1.4, -1.4]}, "list_of_orders": [{"order": "the ground state's order (spins opposed in all of the V–V pairs at 3.88 Å and none at 11.63 Å)", "energy_meV_per_magnetic_atom": -25}, {"order": "spins opposed in all of the V–V pairs at 3.88 Å and all at 11.63 Å", "energy_meV_per_magnetic_atom": -22}, {"order": "parallel spins", "energy_meV_per_magnetic_atom": 0}, {"order": "spins opposed in none of the V–V pairs at 3.88 Å and all at 11.63 Å", "energy_meV_per_magnetic_atom": 5.4}]}, "structure": {"cell": {"a": 3.875, "c": 11.654}, "sites": [["V", "1a", 0, 0, 0], ["Pd", "1c", 0.5, 0.5, 0], ["Pd", "2e", 0, 0.5, 0.5], ["Pd", "2h", 0.5, 0.5, 0.3313], ["Pd", "4i", 0, 0.5, 0.1631], ["Ga", "2g", 0, 0, 0.338]], "relaxed_in": "r²SCAN", "starting_structure": "a calculated one, made by putting other elements into a structure from the Materials Project or the Crystallography Open Database and relaxing it with the learned potential PET-OMat"}, "ground_state": {"method": "r²SCAN", "program": "dft", "energy_above_hull_meV_per_atom": 18}, "notes_on_the_results": {"notes": ["By their coarse meshes of k-points, the list's energies can be several meV off.", "Spins are opposed in all of the V–V pairs at 3.88 Å and in none at 5.48 Å. The spins form alternating (110) layers, 2.7 Å apart.", "This is the lowest state found from seven collinear starts. The list's distances and energies, per V, are from rougher runs with fewer k-points, on the structure relaxed from parallel spins. With the two compared states relaxed and with the full k-points, this state lies 27 meV per V below parallel spins. The list leaves out further states, from +49 up."]}}